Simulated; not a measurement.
{"title": "A matched pair for the selective deposition of Mo: MoCl₅, with BuSH as the inhibitor, on Mo(110) and on SnO₂", "precursor": "MoCl₅ [molybdenum pentachloride]", "inhibitor": "BuSH [butanethiol]", "co-reactant": "H₂ [hydrogen]", "series": ["Selective deposition: MoCl₅ [molybdenum pentachloride], after BuSH [butanethiol], on two surfaces. The first is bare Mo(110), and the second is each member in turn"], "method": "Plane-wave PAW DFT, on periodic slabs. Learned potentials quenched any glass and proposed the poses and paths, and r²SCAN+rVV10 refined the lowest, so it gives the structures, bond lengths and charges. The other functionals' energies are single points on those structures, with hybrids only where the slab has a gap. A lower pose or path may exist, and only a few sorts of first reaction were searched. On a layer those were up to three sorts at what is left of the surface, and one attack on the inhibitor.", "known_errors": "Such calculations failed our test of whether they predict a measured selectivity. A kinetic rule, which we fixed beforehand, turned their energies into a call of growth on one surface, on the other, or with no selectivity. It was right for 22 of 50 published cases (44%), where always saying “no selectivity” is right for 25. Of the 25 selective cases it got 6 and had 3 backwards, and it called 9 of the other 25 selective. Where all the functionals agreed it was right for 19 of 38. On 24 further cases it got 11, as does that same guess. This tests the slabs, the energies and that rule together, and says nothing of any one energy's accuracy. The simpler comparisons of rates that are given here weren't tested themselves, and neither they nor the methods' agreement should be read as a forecast of whether or where a film grows. Each surface is one small, ideal patch, which is taken to stay as it is. A rate is that of the most reactive site that was found, however scarce, so a face with few such sites can seem as reactive as one with many. Steps, grain boundaries, dirt, later reactions, the precursor's decomposition in the gas and the growth of nuclei are left out, so a ratio of first steps' rates isn't a film's selectivity. This method's transition states missed our check against measurements: r²SCAN+rVV10 put 18 of 19, mostly of small molecules on silicon and metals, lower against the gas than experiments do, and was off by 0.38 eV on average (76% of their mean size, or 3.7 decades in a rate at 250 °C), and rev-vdW-DF2 by 0.30 eV (59%). A second check judged r²SCAN+rVV10's mean errors by pass marks that we fixed beforehand. Its measurements are mostly of small molecules, and its desorptions mostly of weakly bound ones, near 200 K. The 55 free-energy barriers to desorption from metals were 22% off, mostly too high, which passes, but is no better than guessing one value for all (rev-vdW-DF2 was 30% off, mostly too low, and misses). Without Au and Ag r²SCAN+rVV10's error is 32%, which would miss. The 31 on bare oxides and graphite were 18% off, which passes (rev-vdW-DF2 was 29% off, and misses). The 20 prefactors of desorption were 1.5 decades off, mostly too high, which only just passes, but is no better than guessing one value for all. The 16 free-energy barriers to a first reaction on metals were 26% off, mostly too low, which misses (rev-vdW-DF2 was 26% off, mostly too low, and misses). The 14 free-energy barriers to a layer's decomposition on metals were 51% off, mostly too high, which misses, and is no better than guessing one value for all (rev-vdW-DF2 was 50% off, and misses). The worst was four times too high, in a perfect layer that left its fragments no free site, and 3 more layers gave no value. The 10 chances that a precursor reacts at a collision were 4.2 decades off, too high in 8, which misses, and is no better than guessing one value for all (rev-vdW-DF2 was 4.0 decades off, too high in 8, and misses). About half of those references are our estimates from the dose that saturates a face, whereas the calculation is for its best site. The 12 chances that H₂ or CH₄ reacts at a collision with a metal were 1.6 decades off, too high in 12, which passes (rev-vdW-DF2 was 1.0 decades off, too high in 10, and passes). The 43 full layers' densities were 27% off, which misses. On metals the outcome was right for 42 of 43 molecules that react on heating, and 18 of 27 that leave whole, which misses. Another 5 of its slowest cases hadn't ended. No rate was checked for a precursor of Mo, Ru or Hf, on a native oxide, or for any precursor on a layer.", "definitions": "Energies are electronic ones, in eV, with no zero-point term. A binding energy, a top and a reaction energy count from the surface and the molecule apart, and are negative where they lie lower. A reaction's top is its highest saddle, or what stands in for one, and its products may lie higher still. Its barrier is that top above the whole molecule's bound state, as it's given. No barrier was searched between that state and the gas or a path's start, so the desorption barrier is taken as the binding's size. A reaction's values are those of the site where its path was followed, and its product may lie lower at another. A table of the fastest reaction's rates takes each method's own fastest at each temperature. But on a layer each reaction's way in from the gas was followed too, and gives the top where it's the harder step. A layer's loss counts from the intact layer, with any co-reactant apart. It's that of one of the better-held molecules, so a weaker one may go sooner, and the last ones later. A method that has no value for it is given r²SCAN+rVV10's in the fates. Those and the uptakes are a freshly dosed layer's, before any co-reactant. A star marks what is bound to the surface, and ·H a molecule or ligand that has taken up a hydrogen.", "rates": {"about": "Rates are by transition-state theory, from each named method's energies on r²SCAN+rVV10's structures, with a value for each temperature. The spread is the range of the methods' logarithms. rev-vdW-DF2 and optB88-vdW are close kin, so their agreement shows little. Gases are ideal, with their translation, rigid rotation, symmetry number and spin. Calculated vibrations are r²SCAN+rVV10's harmonic ones, of the whole molecule and of the surface's light atoms that it engages. A small imaginary one counts as real, and any under 50 cm⁻¹ is raised to that. Vibrations from the clean face are r²SCAN+rVV10's harmonic ones for the same sort of state without the inhibitor, so they leave out any entropy that crowding takes. Estimated vibrations come from a rule of ours, which turns a gas's rigid motions into soft vibrations and is fitted to calculated ones, so their prefactors are only typical ones. On 919 calculated states, most of them outside that fit, it misses the free energy's thermal part by 12% on average (about 13-fold in a rate at 280 °C), and by far more with bulky ligands, so it's shifted to match a like calculated state where there is one. Every site is taken to cover 0.2 nm², to match the calculated one, to ignore its neighbours and to trap each molecule that strikes it while it's empty. Desorption follows from that by detailed balance. “At once” marks a constant over kT/h, about 10¹³ s⁻¹, where this theory fails and no spread is given. A reaction's rate is how fast an unreacted site is converted for good, if that were its only reaction. A product can fall back until its by-product leaves, or until a further step uses it up, which is assumed to take a second. Only the time that a site spends unreacted is counted, unless a reaction's note says otherwise, so a rate can exceed that step's. A reaction with no barrier, whose product lies below the bound molecule, is taken straight from the gas, with no wait as that molecule, so its rate is an upper limit. A layer's group that leaves as a molecule counts as lost only once it's in the gas. An H atom that splits off an arriving molecule on a metal is assumed not to return. The rate includes the wait for a molecule, so it can't exceed the collisions, and methods that all reach that limit may still differ on the barrier. Tunnelling, other conformers and a weakly bound molecule's free gliding are left out, so the spread isn't the whole error. These are single steps on an ideal face, and not rates of growth.", "celsius": [250, 400, 550], "pressures_Pa": {"precursor": 10, "inhibitor": 100, "co-reactant": 100}}, "surfaces": {"Mo(110)": {"is": "bare Mo(110)", "work_function_eV": {"r²SCAN+rVV10": 4.74}}, "SnO₂": {"is": "hydroxylated rutile SnO₂(110), with 4.7 terminal OH and 4.7 bridging OH per nm²", "note": "Binding on this face changes with the number of layers. On the bare slab, split water is bound about 0.1 eV (6%) more weakly than with five or six.", "slab's_band_edges_from_the_vacuum_eV": {"r²SCAN+rVV10": {"highest_filled": -7.49, "lowest_empty": -5.2}, "HSE06-D3(BJ)": {"highest_filled": -8.39, "lowest_empty": -5.0}}}}, "precursor_on_the_clean_surfaces": {"Mo(110)": {"cell": "1.12 nm², 64 atoms before the gas, 3×3 k-points and 510 eV", "doubts": ["Some of these results are doubtful; see the notes after them."], "whole_molecule": {"held_by": "4 bonds between its Mo and the face's Mo and 8 bonds between its Cl and the face's Mo", "shortest_distances_Å": {"its Mo to the face's Mo": 2.58, "its Cl to the face's Mo": 2.41}, "its_most_stretched_bond": "Mo–Cl, by 16%", "bader_charge_of_the_bound_molecule_e": -1.8, "binding_energy_eV": {"r²SCAN+rVV10": -6.78, "rev-vdW-DF2": -6.31, "optB88-vdW": -6.23, "spread": "0.55 eV (8%)"}, "vibrations": "calculated", "desorption": {"log10_prefactor_per_second_at_400_C": 17.4, "log10_rate_constant_per_second": {"r²SCAN+rVV10": [-46.6, -32.3, -23.3], "rev-vdW-DF2": [-42.0, -28.8, -20.4], "optB88-vdW": [-41.3, -28.2, -19.9], "spread": [5.3, 4.1, 3.4]}}}, "fastest_reaction_by_r²SCAN+rVV10_at_400_C": {"equation": "MoCl₅ → MoCl₄* + Cl*", "doubts": ["Some of these results are doubtful; see the notes after them."], "sort": "scission of its Mo–Cl bond", "bader_charge_of_the_gas's_atoms_at_its_end_e": -2.19, "reaction_energy_eV": {"r²SCAN+rVV10": -7.56, "rev-vdW-DF2": -6.98, "optB88-vdW": -6.85, "spread": "0.71 eV (9%)"}, "vibrations": "calculated", "notes_on_the_results": {"doubts": ["No barrier was found on the path to its product, so its rate is an upper limit."]}}, "notes_on_the_results": {"doubts": ["The search for poses also met a reacted state (MoCl₅ → MoCl₃* + Cl* + Cl*) at about -7.7 eV in r²SCAN+rVV10, below the bound molecule and every product on the surface that is given. No path to it is given, so the molecule may be held more firmly than these values and rates suggest."]}}, "SnO₂": {"cell": "1.29 nm², 180 atoms before the gas, 1×1 k-points and 540 eV", "doubts": ["Some of these results are doubtful; see the notes after them."], "whole_molecule": {"held_by": "1 bond between its Mo and the face's O and 5 hydrogen bonds between its Cl and the face's H", "shortest_distances_Å": {"its Mo to the face's O": 1.79, "its Cl to the face's H": 1.93}, "its_most_stretched_bond": "Mo–Cl, by 10%", "bader_charge_of_the_bound_molecule_e": -0.47, "binding_energy_eV": {"r²SCAN+rVV10": -2.03, "rev-vdW-DF2": -1.68, "optB88-vdW": -1.91, "HSE06-D3(BJ)": -2.31, "spread": "0.63 eV (31%)"}, "vibrations": "calculated", "desorption": {"log10_prefactor_per_second_at_400_C": 17.7, "log10_rate_constant_per_second": {"r²SCAN+rVV10": [-0.8, 3.3, 5.9], "rev-vdW-DF2": [2.5, 5.9, 8.1], "optB88-vdW": [0.3, 4.2, 6.7], "HSE06-D3(BJ)": [-3.6, 1.2, 4.2], "spread": [6.1, 4.7, 3.9]}}}, "fastest_reaction_by_r²SCAN+rVV10_at_400_C": {"equation": "O–H* + MoCl₅ → O–MoCl₄* + HCl", "doubts": ["Some of these results are doubtful; see the notes after them."], "sort": "exchange of its Cl with the face's O–H", "lengths_at_its_top_Å": {"O–H, parting": 1.64, "H–Cl, forming": 1.33, "Mo–O, forming": 1.74}, "reaction_energy_with_the_by_product_in_the_gas_eV": {"r²SCAN+rVV10": -0.99, "rev-vdW-DF2": -0.78, "optB88-vdW": -0.95, "HSE06-D3(BJ)": -1.33, "spread": "0.55 eV (56%)"}, "desorption_barrier_of_the_by_product_eV": {"r²SCAN+rVV10": 0.3, "rev-vdW-DF2": 0.28, "optB88-vdW": 0.35, "HSE06-D3(BJ)": 0.32, "spread": "0.07 eV (23%)"}, "vibrations": "calculated", "log10_prefactor_per_second_at_400_C": 13.3, "notes_on_the_results": {"doubts": ["Its saddle is very loose, or another motion's."]}}, "notes_on_the_results": {"doubts": ["One of the face's protons moved to, or well towards, another atom under the bound molecule. The binding includes that, and no barrier to it was searched for."]}}}, "inhibitor_on_the_clean_surfaces": {"Mo(110)": {"cell": "1.12 nm², 64 atoms before the gas, 3×3 k-points and 510 eV", "whole_molecule": {"held_by": "2 bonds between its S and the face's Mo", "shortest_distances_Å": {"its S to the face's Mo": 2.42}, "bader_charge_of_the_bound_molecule_e": -0.24, "binding_energy_eV": {"r²SCAN+rVV10": -2.05, "rev-vdW-DF2": -1.85, "optB88-vdW": -1.84, "spread": "0.21 eV (10%)"}, "vibrations": "calculated", "desorption": {"log10_prefactor_per_second_at_400_C": 17.8, "log10_rate_constant_per_second": {"r²SCAN+rVV10": [-0.9, 3.3, 5.9], "rev-vdW-DF2": [1.0, 4.8, 7.1], "optB88-vdW": [1.1, 4.9, 7.2], "spread": [2.0, 1.6, 1.3]}}}, "fastest_reaction_by_r²SCAN+rVV10_at_400_C": {"equation": "BuSH → C₄H₉S* + H*", "sort": "a reaction in which its S–H bond parts", "lengths_at_its_top_Å": {"S–H, parting": 1.41}, "bader_charge_of_the_gas's_atoms_at_its_end_e": -1.1, "reaction_energy_eV": {"r²SCAN+rVV10": -3.77, "rev-vdW-DF2": -3.44, "optB88-vdW": -3.4, "spread": "0.37 eV (10%)"}, "vibrations": "calculated and estimated", "log10_prefactor_per_second_at_400_C": 12.4}, "other_reactions": [{"equation": "BuSH → SBu* + H*, by S–H scission", "r²SCAN+rVV10": {"reaction_energy_eV": -3.78}}, {"equation": "BuSH → C₄H₉S* + H*, by C–H scission", "r²SCAN+rVV10": {"reaction_energy_eV": -2.39}}]}, "SnO₂": {"cell": "1.29 nm², 180 atoms before the gas, 1×1 k-points and 540 eV", "whole_molecule": {"held_by": "1 hydrogen bond between its S and the face's H", "shortest_distances_Å": {"its S to the face's H": 2.29}, "bader_charge_of_the_bound_molecule_e": 0.05, "binding_energy_eV": {"r²SCAN+rVV10": -0.67, "rev-vdW-DF2": -0.6, "optB88-vdW": -0.8, "HSE06-D3(BJ)": -0.71, "spread": "0.20 eV (30%)"}, "vibrations": "calculated", "desorption": {"log10_prefactor_per_second_at_400_C": 16.9, "log10_rate_constant_per_second": {"r²SCAN+rVV10": [11.7, 12.9, "at once"], "rev-vdW-DF2": [12.4, "at once", "at once"], "optB88-vdW": [10.5, 12.0, 12.8], "HSE06-D3(BJ)": [11.3, 12.6, "at once"], "spread": [1.9, null, null]}}}, "fastest_reaction_by_r²SCAN+rVV10_at_400_C": {"equation": "OH* + BuSH → SBu* + H₂O", "sort": "condensation of its S–H with the face's O–H group", "lengths_at_its_top_Å": {"S–H, parting": 1.9, "H–O, forming": 1.02, "Sn–S, forming": 3.11}, "reaction_energy_with_the_by_product_in_the_gas_eV": {"r²SCAN+rVV10": -0.14, "rev-vdW-DF2": -0.15, "optB88-vdW": -0.26, "HSE06-D3(BJ)": -0.37, "spread": "0.23 eV (164%)"}, "the_same_with_the_product_settled_to_a_lower_form_which_the_rates_do_not_use_eV": {"r²SCAN+rVV10": -0.26, "rev-vdW-DF2": -0.26, "optB88-vdW": -0.36, "HSE06-D3(BJ)": -0.49, "spread": "0.23 eV (88%)"}, "desorption_barrier_of_the_by_product_eV": {"r²SCAN+rVV10": 0.58, "rev-vdW-DF2": 0.52, "optB88-vdW": 0.56, "HSE06-D3(BJ)": 0.55, "spread": "0.06 eV (10%)"}, "vibrations": "calculated", "log10_prefactor_per_second_at_400_C": 11.3}}}, "inhibitor_layers": {"Mo(110)": {"form": "a layer of C₄H₉S from BuSH, held by S–Mo bonds (BuSH → C₄H₉S* + ½ H₂)", "molecules_in_the_cell": 9, "molecules_per_nm2": 5.9, "height_Å": 7.8, "bonds_to_the_face": {"S–Mo": {"for_each_molecule": 3.0, "mean_Å": 2.52}}, "share_of_the_face_hidden_from_above": 1.0, "widest_opening_from_above_Å": 0.0, "widest_opening_with_one_missing_Å": 0.5, "energy_of_adding_the_first_eV": {"r²SCAN+rVV10": -3.02, "rev-vdW-DF2": -2.81, "optB88-vdW": -2.8, "spread": "0.22 eV (7%)"}, "loss_by_heat": {"equation": "C₄H₉S* → C₄H₉* + S*", "doubts": ["Some of these results are doubtful; see the notes after them."], "reaction_energy_eV": {"r²SCAN+rVV10": -0.21, "rev-vdW-DF2": -0.24, "optB88-vdW": -0.14, "spread": "0.10 eV (48%)"}, "vibrations": "calculated and estimated", "notes_on_the_results": {"doubts": ["By r²SCAN+rVV10 at 400 °C its product mostly falls back, so its rate of crossing is an upper limit on its decomposing by this path.", "In C₄H₉S* → C₄H₉* + S* nothing was followed to the gas. Its products were reached by no joined path, and may still lie far above their lowest places. So the molecule may decompose nearly as fast as it crosses that top.", "Its reaction energy is that of a lower form of the product, to which no way was calculated.", "The layer is crowded, in that its weakest molecule gains 0.7 eV less than a lone one in r²SCAN+rVV10. Any one molecule's loss can relieve that, so a fast loss may only thin the layer."]}}, "loss_by_H₂": {"equation": "C₄H₉S* + H₂ → BuSH + H*", "doubts": ["Some of these results are doubtful; see the notes after them."], "reaction_energy_with_the_by_product_in_the_gas_eV": {"r²SCAN+rVV10": 1.88, "rev-vdW-DF2": 1.78, "optB88-vdW": 2.0, "spread": "0.22 eV (12%)"}, "vibrations": "calculated", "log10_rate_per_molecule_per_second": {"r²SCAN+rVV10": [-10.2, -4.6, -2.1], "rev-vdW-DF2": [-7.8, -3.8, -1.6], "optB88-vdW": [-9.7, -5.4, -2.9], "spread": [2.4, 1.6, 1.3]}, "notes_on_the_results": {"doubts": ["Its saddle is that of one stage of the reaction, and wasn't joined to the reactants and the product, so a higher one may lie on the way.", "The saddle relaxes back to a split H₂, whose energy is known only in r²SCAN+rVV10. The other methods' rates shift that by their median difference in 35 like losses on this face.", "This is of H₂'s binding. No bound state of the whole molecule was found.", "The layer is crowded, in that its weakest molecule gains 0.7 eV less than a lone one in r²SCAN+rVV10. Any one molecule's loss can relieve that, so a fast loss may only thin the layer."]}}}, "SnO₂": {"form": "a layer of C₄H₉S from BuSH, held by S–Sn bonds, in place of some of the face's OH (BuSH + OH* → C₄H₉S* + H₂O)", "molecules_in_the_cell": 4, "molecules_per_nm2": 3.1, "height_Å": 4.2, "bonds_to_the_face": {"S–Sn": {"for_each_molecule": 1.0, "mean_Å": 2.48}}, "share_of_the_face_hidden_from_above": 0.9, "widest_opening_from_above_Å": 1.3, "widest_opening_with_one_missing_Å": 4.3, "face's_protons_left_in_the_cell": {"O–H": 8}, "energy_of_adding_the_first_eV": {"r²SCAN+rVV10": -0.26, "rev-vdW-DF2": -0.27, "optB88-vdW": -0.37, "HSE06-D3(BJ)": -0.49, "spread": "0.23 eV (88%)"}, "notes_on_the_results": {"doubts": ["By r²SCAN+rVV10 this form wouldn't be taken up in 100 s at 100 Pa and then stay for a second, between 100 and 300 °C, so the layer may not form."]}}}, "precursor_on_a_full_layer": {"Mo(110)": {"note": "These take the layer as given, though r²SCAN+rVV10 doesn't show it to stay at 250 or 400 or 550 °C.", "cell": "1.54 nm², with 214 atoms in the slab and its layer, 2×2 k-points and a cutoff of 510 eV", "doubts": ["Some of these results are doubtful; see the notes after them."], "whole_molecule": {"held_by": "the charge that it has traded with the surface, with no bond or hydrogen bond, going by distances", "shortest_distances_Å": {"its Mo to an inhibitor's H": 2.75}, "height_of_its_Mo_above_the_undisturbed_layer's_highest_heavy_atom_Å": 2.9, "bader_charge_of_the_bound_molecule_e": -0.74, "binding_energy_eV": {"r²SCAN+rVV10": -1.75, "rev-vdW-DF2": -1.33, "optB88-vdW": -1.53, "spread": "0.42 eV (24%)"}, "vibrations": "estimated", "desorption": {"log10_prefactor_per_second_at_400_C": 16.8, "log10_rate_constant_per_second": {"r²SCAN+rVV10": [1.4, 4.8, 7.0], "rev-vdW-DF2": [5.4, 8.0, 9.6], "optB88-vdW": [3.5, 6.5, 8.4], "spread": [4.0, 3.2, 2.6]}}}, "notes_on_the_results": {"doubts": ["The whole precursor binds more strongly once it has entered between the inhibitors, which is listed as a reaction.", "The bound precursor is partly or wholly an ion, with no bond to the face or the layer. Such ions repel, so this binding holds only for about one to a cell, and doesn't show that they would fill the sites. No hybrid checked that transfer of charge, which semilocal functionals tend to overstate."]}}, "SnO₂": "It wasn't calculated, since this layer isn't shown to stay at any of these temperatures, by any of the methods."}, "precursor_on_a_layer_with_one_molecule_missing": {"Mo(110)": {"note": "These take the layer as given, though r²SCAN+rVV10 doesn't show it to stay at 250 or 400 or 550 °C.", "cell": "1.54 nm², with 200 atoms in the slab and its layer, 2×2 k-points and a cutoff of 510 eV", "doubts": ["Some of these results are doubtful; see the notes after them."], "not_searched": ["The products of scission of its Mo–Cl bond didn't keep their bonds as DFT relaxed them."], "whole_molecule": {"held_by": "the charge that it has traded with the surface, with no bond or hydrogen bond, going by distances", "shortest_distances_Å": {"its Cl to an inhibitor's H": 2.59}, "height_of_its_Mo_above_the_undisturbed_layer's_highest_heavy_atom_Å": 1.5, "bader_charge_of_the_bound_molecule_e": -0.89, "binding_energy_eV": {"r²SCAN+rVV10": -2.23, "rev-vdW-DF2": -1.7, "optB88-vdW": -1.92, "spread": "0.53 eV (24%)"}, "vibrations": "estimated", "desorption": {"log10_prefactor_per_second_at_400_C": 16.8, "log10_rate_constant_per_second": {"r²SCAN+rVV10": [-3.3, 1.2, 4.1], "rev-vdW-DF2": [1.8, 5.2, 7.3], "optB88-vdW": [-0.2, 3.6, 6.0], "spread": [5.1, 4.0, 3.2]}}}, "fastest_reaction_by_r²SCAN+rVV10_at_400_C": {"doubts": ["Some of these results are doubtful; see the notes after them."], "sort": "an attack at the S that anchors the inhibitor, with a ligand going to the face's Mo", "reaction_energy_eV": {"r²SCAN+rVV10": -4.33, "rev-vdW-DF2": -4.27, "optB88-vdW": -4.29, "spread": "0.06 eV (1%)"}, "vibrations": "estimated", "log10_prefactor_per_second_at_400_C": 12.2, "notes_on_the_results": {"doubts": ["A constrained structure stands in for its transition state, so its rate is rough.", "Its top is a structure with the whole precursor held where its way in between the inhibitors was hardest in the learned potential. That top, and so the barrier, are those of getting in between the inhibitors, and not of the change in bonds.", "The surface without what leaves was built afresh from the undisturbed layer, which gave a lower form than the search's own. No path to that form was searched.", "Other bonds changed too, or an inhibitor was pushed up, and the energies include that."]}}, "notes_on_the_results": {"doubts": ["The whole precursor binds more strongly once it has entered between the inhibitors, which is listed as a reaction.", "The bound precursor is partly or wholly an ion, with no bond to the face or the layer. Such ions repel, so this binding holds only for about one to a cell, and doesn't show that they would fill the sites. No hybrid checked that transfer of charge, which semilocal functionals tend to overstate."]}}, "SnO₂": "It wasn't calculated, since this layer isn't shown to stay at any of these temperatures, by any of the methods."}, "comparison": {"about": "These are calculated steps on ideal slabs, and no forecast of whether or where a film grows, even where the methods agree. A rule that we built on such steps called 22 of 50 published cases of selective deposition rightly (44%), where always saying “no selectivity” gets 25. What follows comes from the same states as the rates above. The precursor's uptake is how often an empty site gains it for at least a second. Where the bound molecule stays that long, every collision is assumed to count, less any that a calculated saddle before that state turns back. Otherwise it's the collisions times the chance of its likeliest reaction that leaves its central atom there. It has a range where a product can fall back or carry that atom off, or where the whole molecule, if it ignored its neighbours, would fill most sites but leaves within a second, as the further step that uses that state up takes a second or no time. Where r²SCAN+rVV10 has a by-product leave within that second, its calculated exit is the further step, and gives no range. By our own criterion the inhibitor stays where a lone molecule takes the layer's form within 100 s at 100 Pa, and then can't return to the gas within a second. A form that loses an H to a metal, or an acidic one to a bare metallic nitride's N or a metal's adsorbed O (whose hop to the metal is assumed), stays instead unless it's over 0.2 eV uphill in free energy, with that H adsorbed or gone as H₂ at 0.1 Pa, and always where we lack the H's energy. The layer is then taken to be complete, unless heat removes one of its molecules, or takes one over the top of a scission on a metal (other than a β hydrogen's), within a second, which may only thin it, and the precursor then has no rate. Nor has it where a form that wouldn't last crosses such a top, or loses one of two fragments other than H, sooner than it returns to the gas. Otherwise, where no form stays the surface is taken to be clean, though a few molecules may still break there, and where only another form does, whose layer wasn't calculated, the precursor has no rate. A layer is full by our own cut-off on what a further molecule gains, and a missing molecule's site is as it was before the inhibitor came. Further bonds, cross-links and reactions of a molecule's leftover ligands are left out, and only a few sorts of loss were searched. A form that has given off a by-product is assumed not to return, though on a hydroxylated oxide it might, by taking a neighbouring OH's proton.", "the_inhibitor's_fate": {"Mo(110)": {"r²SCAN+rVV10": ["thins or decomposes", "thins or decomposes", "thins or decomposes"], "rev-vdW-DF2": ["thins or decomposes", "thins or decomposes", "thins or decomposes"], "optB88-vdW": ["thins or decomposes", "thins or decomposes", "thins or decomposes"]}, "SnO₂": {"r²SCAN+rVV10": ["reacts too slowly to stay", "reacts too slowly to stay", "reacts too slowly to stay"], "rev-vdW-DF2": ["reacts too slowly to stay", "reacts too slowly to stay", "reacts too slowly to stay"], "optB88-vdW": ["reacts too slowly to stay", "reacts too slowly to stay", "reacts too slowly to stay"], "HSE06-D3(BJ)": ["reacts too slowly to stay", "reacts too slowly to stay", "reacts too slowly to stay"]}}, "log10_of_the_precursor's_uptake_on_Mo(110)_over_that_on_SnO₂": {"without the inhibitor": {"r²SCAN+rVV10": [0.0, 0.0, 0.0], "rev-vdW-DF2": [0.0, 0.0, 0.1], "optB88-vdW": [0.0, 0.0, 0.0], "spread": [0.0, 0.0, 0.1]}}, "at_400_C": {"without the inhibitor": "By r²SCAN+rVV10, on Mo(110) the precursor binds by 6.8 eV and stays, and is assumed to be taken up at every collision, which is an upper limit, as any barrier on its way in is left out. On SnO₂ the precursor is taken up by reacting (O–H* + MoCl₅ → O–MoCl₄* + HCl), at about 10^4 s⁻¹. Its calculated uptake is within tenfold on the two by all 3 methods. It's over 1 s⁻¹ on both by all 3 methods."}}, "run_times": {"about": "Measured hours of all the calculations that this pair draws on, most of which other records share. A card is a GPU.", "programs": ["dft", "dft", "PET-MAD-S 1.6.0", "simple-dftd3 1.7"], "r²SCAN+rVV10": {"core_hours": 2099.82}, "rev-vdW-DF2": {"core_hours": 307.21}, "optB88-vdW": {"core_hours": 273.9}, "HSE06-D3(BJ)": {"core_hours": 65.7}, "searches, and other runs": {"core_hours": 663.72, "card_hours": 0.2}}}